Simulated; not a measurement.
{"formula": "LaOCl", "space_group": "P4/nmm", "property": "Seebeck coefficient against doping and temperature", "of": {"carriers": "electrons"}, "method": {"name": "Boltzmann equation at a constant relaxation time, on r²SCAN's bands with spin–orbit coupling", "program": "The DFT code and BoltzTraP2 26.3.1", "known_error": "In our only tests with gaps over 1 eV in r²SCAN, on three oxides and TiCoSb, whose gaps reach 2.2 eV, it fell short of all 14 measured coefficients, typically by a third."}, "notes": ["BoltzTraP2 interpolated the bands from 155 k-points that symmetry leaves distinct, and misses further points near the edges by about 1 meV.", "Each mass is that of one parabolic band with as many electrons and the same conductivity or Seebeck coefficient.", "The values without an axis are for grains of all orientations side by side.", "While one sign of carrier conducts, the coefficient depends on how the relaxation time changes with energy, and not on its length. The second set of values has scattering in proportion to the density of states, which in doped crystals missed measurements by more, nearly always falling short, and sometimes had the wrong sign.", "The highest power factor is sought among the dopings of 10¹⁷ to 10²¹ per cm³ that give the coefficient the carriers' own sign, and leave the Fermi level within 0.5 eV of the gap.", "Doping only moves the Fermi level in the static crystal's bands, which is crude at 10²¹ per cm³. Phonon drag and polarons are left out, and whether the crystal can be so doped or so heated isn't calculated.", "The remaining notes are on the crystal's structure and ground state.", "The gap in r²SCAN is typically 20 to 30% too narrow, by our tests."], "values": {"net_doping_per_cm3": [1e+18, 1e+19, 1e+20, 1e+21], "seebeck_coefficient_microvolt_per_K": {"300 K": [-467, -273, -106, -25], "600 K": [-559, -362, -176, -48], "900 K": [-612, -415, -223, -71]}, "seebeck_coefficient_with_scattering_by_density_of_states_microvolt_per_K": {"300 K": [-415, -224, -71, -2], "600 K": [-505, -309, -128, -8], "900 K": [-555, -358, -168, -18]}, "seebeck_coefficient_by_axis_microvolt_per_K": {"a": {"300 K": [-468, -273, -106, -26], "600 K": [-559, -362, -177, -51], "900 K": [-614, -416, -225, -75]}, "c": {"300 K": [-467, -272, -105, -20], "600 K": [-557, -360, -174, -37], "900 K": [-608, -410, -218, -58]}}, "conductivity_over_relaxation_time_1e18_per_ohm_m_s": {"300 K": [0.034, 0.34, 3.3, 24], "600 K": [0.032, 0.32, 3.1, 23], "900 K": [0.03, 0.3, 2.9, 21]}, "conductivity_over_relaxation_time_by_axis_1e18_per_ohm_m_s": {"a": {"300 K": [0.04, 0.4, 3.8, 29], "600 K": [0.038, 0.38, 3.6, 28], "900 K": [0.035, 0.35, 3.4, 26]}, "c": {"300 K": [0.023, 0.23, 2.2, 15], "600 K": [0.021, 0.21, 2.0, 14], "900 K": [0.019, 0.19, 1.9, 13]}}, "fermi_level_above_the_conduction_band_bottom_eV": {"300 K": [-0.08, -0.01, 0.09, 0.37], "600 K": [-0.21, -0.09, 0.06, 0.36], "900 K": [-0.36, -0.18, 0.02, 0.34]}, "conductivity_mass_in_electron_masses": {"300 K": [0.82, 0.82, 0.86, 1.2], "600 K": [0.87, 0.88, 0.91, 1.2], "900 K": [0.95, 0.95, 0.98, 1.3]}, "seebeck_mass_in_electron_masses": {"300 K": [0.82, 0.82, 0.83, 0.83], "600 K": [0.83, 0.83, 0.84, 0.81], "900 K": [0.84, 0.84, 0.84, 0.82]}, "highest_power_factor_over_relaxation_time_1e10_W_per_m_K2_s": {"300 K": 3.8, "600 K": 10, "900 K": 16}, "doping_at_that_power_factor_per_cm3": {"300 K": 6e+19, "600 K": 2e+20, "900 K": 3e+20}, "seebeck_coefficient_at_that_power_factor_microvolt_per_K": {"300 K": -136, "600 K": -141, "900 K": -152}, "gap_of_these_bands_eV": 4.52}, "structure": {"origin_choice": 2, "cell": {"a": 4.119, "c": 6.947}, "sites": [["La", "2c", 0.25, 0.25, 0.1744], ["O", "2a", 0.75, 0.25, 0], ["Cl", "2c", 0.25, 0.25, 0.6317]], "relaxed_in": "r²SCAN", "starting_structure": "a measured one from the Crystallography Open Database"}, "ground_state": {"method": "r²SCAN", "program": "dft", "energy_above_hull_meV_per_atom": 0, "magnetic_order": "none"}, "notes_on_the_results": {"notes": ["The bands have a gap of 4.52 eV, against a gap of 4.56 eV without spin–orbit coupling. r²SCAN puts empty f bands too low and filled ones too high, so these results would be unreliable if the narrow f bands of La lay near a band edge, which this calculation doesn't tell.", "Within 0.3 eV of their bottom, the conduction bands have minima at Γ (one valley)."]}, "run_times": {"this_property": ["r²SCAN+SOC single point with band energies, 2 runs (6 atoms, 72 k-points): 11 s (bands at 50 k-points) and 13 s (bands at 130 k-points) on 16 vCPUs (Intel Xeon).", "r²SCAN+SOC single point with band energies (6 atoms, 72 k-points, bands at 3 k-points): 12 s on 4 vCPUs (Intel Xeon).", "BoltzTraP2, band interpolation and Boltzmann transport (6 atoms, 13 bands, 155 irreducible k-points): 9 s on 4 vCPUs (AMD EPYC).", "BoltzTraP2, band interpolation and search for valleys (6 atoms, 13 bands, 155 irreducible k-points): 3 s on 4 vCPUs (AMD EPYC).", "Together these used 8.0 vCPU-minutes."]}}